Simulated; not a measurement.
{"formula": "K7O2I2Cl", "space_group": "I4/mmm", "property": "Bader charges", "method": {"name": "r²SCAN+rVV10, with Bader's analysis of the density", "program": "our DFT code", "known_error": "In our tests on over 100 crystals, our DFT code's and VASP's mean charges of an element differed by 0.01 e in the median, and by about 0.3 e at most, in perchlorates, where our DFT code's match a calculation with all the electrons."}, "notes": ["A Bader charge is not an oxidation state: in a salt it's usually smaller, and in an alloy it also counts how the atoms share the space.", "Our own script averages the atoms' charges, and gives any maximum of the density on a bond between two like atoms of a non-metal or metalloid to those atoms.", "The values leave out spin–orbit coupling.", "The remaining notes are on the crystal's structure and ground state.", "The gap in r²SCAN+rVV10 is typically 20 to 30% too narrow, by our tests."], "structure": {"cell": {"a": 5.165, "c": 27.391}, "sites": [["K", "2a", 0, 0, 0], ["K", "4e", 0, 0, 0.1865], ["K", "8g", 0, 0.5, 0.0897], ["O", "4e", 0, 0, 0.0936], ["I", "4e", 0, 0, 0.3163], ["Cl", "2b", 0, 0, 0.5]], "relaxed_in": "r²SCAN+rVV10", "starting_structure": "a calculated one from the Alexandria database"}, "values": {"mean_charges_e": {"K": 0.8, "O": -1.52, "I": -0.83, "Cl": -0.88}, "mean_basin_volumes_Å3": {"K": 22.3, "O": 20.5, "I": 61.1, "Cl": 43.6}}, "ground_state": {"method": "r²SCAN+rVV10", "program": "our DFT code", "energy_above_hull_meV_per_atom": 22, "magnetic_order": "none"}, "run_times": {"this_property": ["Our DFT code, r²SCAN+rVV10 single point with Bader charges (12 atoms, 100 k-points): 29 s on 4 vCPUs (Intel Xeon)."]}}